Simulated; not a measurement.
{"reaction": "[Pb(H₂O)₆]²⁺ + NH₂OH ⇌ [Pb(NH₂OH)(H₂O)₅]²⁺ + H₂O", "what": "Binding of NH₂OH, to give Pb(II) with 1 × hydroxylamine, at a net charge of +2", "ligand": {"name": "hydroxylamine", "as_a_neutral_molecule": "NH₂OH", "SMILES_without_its_movable_protons,_and_with_its_donors_numbered": "[NH2:1][O-:2]"}, "about": "An equilibrium in water at 25 °C and infinite dilution, of the sort that decides what wet etches, cleans and polishes dissolve and keep in solution. A complex here has one central atom, and is given in its lowest form found, with whatever number of bound waters that has. Ions and ligands are crossed to fill series, so many of these species would really precipitate, polymerise or react further, or form too slowly to be seen, and none of that is considered.", "series": ["Binding of NH₂OH, to give M(II) with 1 × hydroxylamine, at a net charge of +2", "Binding of L, with a charge of 0, to give Pb(II) with 1 × L, at a net charge of +2", "Binding of NH₂OH, to give Pb(II) with n × hydroxylamine, at a net charge of +2"], "method": {"solvent": "There are two models of the water, both inside a continuum. The fuller one gives each solute 12 explicit outer waters, beyond any that are bound to its centre. The other has no outer waters. The continuum has no hydrogen bonds, and hydrates small or highly charged ions too weakly, so without outer waters a reaction that neutralises charge is often too favourable by many powers of ten.", "structures": "The learned potential OrbMol-v2, with a cheap continuum and corrections from DFT, searched the number of bound waters, the donors, the protons' places, the shape and the conformation. The lowest forms were then relaxed in B3LYP-D4 by PySCF, in C-PCM water with SMD's radii, with def2-SVP on H to F, def2-TZVP on heavier atoms (less the main groups' f functions), and diffuse functions on N, chalcogens and halogens. They were ranked by their free energy in ωB97M-V, the main method, less 8 kJ/mol for each bound water, which is our estimate of its gain from outer waters. The lowest was given outer waters, as were any close second and any likely form with one or two more bound waters, which may last only among outer ones. The lowest of those was then taken, by that method and the potential's vibrations, or by DFT's own where those were in doubt. It's used in every method. The model with no outer waters uses the form from which that cluster was begun, which needn't be its own lowest. Except under its clusters, a species is described below as it is with no outer waters.", "outer_waters": "The learned potential searched about 250 arrangements of the outer waters on that form, and B3LYP-D4 relaxed the whole of the likeliest cluster in which the solute keeps its protons and ligands. Its vibrations are from one-sided differences of DFT's forces, less the potential's estimate of their anharmonic error. A solute X has the chemical potential of X(H₂O)₁₂, less that of (H₂O)₁₂ at a twelfth of the liquid's concentration. One minimum so stands for the liquid's many arrangements. Bound waters may come off as it relaxes, which leaves more than 12 outer ones, and those further ones are subtracted at water's own chemical potential. The solute's conformation isn't searched again among the waters, so it may keep an inner hydrogen bond that they would really open. A free ligand, or an ion with only water's ligands, usually has the mean of two or three independent searches. Any CCSD(T) value with outer waters is ωB97M-V's, plus what CCSD(T) changes in the reaction without them, in which each proton is for this counted as H₃O⁺ less H₂O. There is none if a species has another form among the waters.", "free_energies": "All methods share the terms for nuclear motion: a rigid rotor with B3LYP-D4's unscaled harmonic vibrations, from differences of its forces, with Grimme's free-rotor entropy for modes under about 100 cm⁻¹. Small imaginary wavenumbers, which waters' nearly free turns often give, count as real. The terms include the spin's multiplicity and the symmetry number, which for a complex and its clusters is that of its donors on the nearest ideal polyhedron, halved if it's chiral and its ligand isn't. A linear complex has the whole molecule's, if that is larger. Other forms, conformers and orbital degeneracy aren't counted. Solutes are at 1 mol/L, and water is the pure liquid.", "energies": "Final energies are single points by PySCF, in the def2-TZVPD basis with density fitting, in SMD's continuum of water at 25 °C, with SMD18's radii for Br and I and at least 2 Å for each metal. Elements past Kr have def2's scalar-relativistic core potentials, and there is no other relativity, no spin–orbit coupling and no counterpoise correction. The second continuum is C-PCM, with 1.2 times the van der Waals radii (1.32 Å for H, and at least 2.4 Å for metals) and no surface tensions. The values in a vacuum are on the same structures. There most ions with two or more negative charges don't bind their last electrons, which only the basis holds in. CCSD(T) is a composite estimate of its basis limit in a vacuum, with ωB97M-V's solvation energy added: Hartree–Fock in quadruple zeta, MP2's correlation extrapolated from triple and quadruple zeta (both by PySCF), and Psi4's DLPNO-CCSD(T) less its local MP2 in triple zeta, with its normal cut-offs, but for a tight one on pairs and looser ones on triples. The bases are jun-cc-pV(n+d)Z for H, B to F and Al to Cl, cc-pwCVnZ for the d block, and aug-cc-pwCVnZ less its highest diffuse shell for the heavier p block, with core potentials from Cu on. The d block's outer cores and the heavier p block's d shells are correlated, and other cores are frozen. On 14 small reactions of ours, the local approximation was 0.014 eV (0.6% of their mean size) from canonical CCSD(T) on average, and at most 0.04 eV (3%), and bound every complex a little too weakly.", "water": "With outer waters, a water molecule's chemical potential is the step from (H₂O)₁₂ to (H₂O)₁₃, by the means of about 16 searches of each. Without them, it's that of one molecule in the continuum, at 55.34 mol/L.", "properties": "Charges, spins and Wiberg's bond orders are of ωB97M-V's orbitals in SMD, in intrinsic atomic orbitals that are built on the free atoms' Hartree–Fock orbitals. The frontier levels are that calculation's too, where the lowest empty one is often a diffuse state, and the dipole is about the centre of mass.", "tests": "Of 464 species that were searched again with twice the starts, 13 came out over 14 kJ/mol lower with outer waters, which is 2.5 powers of ten in a constant, and 13 as much higher. The largest fall was 25 kJ/mol. Of 925 searches of outer waters on ions that had several, 1 ended over 25 kJ/mol above their middle one, or the lower of two. Such a stray is left out, but wouldn't be noticed in a complex with a ligand, which nearly always has only one. In 189 reactions with no outer waters, ωB97M-V/def2-QZVPPD was 2.9 kJ/mol from the main method on average (4.2% of their free energies' mean size). In 189 reactions with no outer waters, ωB97M-V by Psi4 was 0.9 kJ/mol from the main method on average (1.3% of their free energies' mean size).", "runs": "The runs below include those on rival forms, whose warnings needn't apply to the forms that are used."}, "results": [{"model": "with 12 outer waters", "equation": "[Pb(H₂O)₆]²⁺ + NH₂OH ⇌ [Pb(NH₂OH)(H₂O)₅]²⁺ + H₂O", "known_error": "Against 553 binding constants that were measured, or follow from measured constants, ωB97M-V's values with 12 outer waters were 2.5 powers of ten off on average (50% of their mean size), with a mean error of +1.8. The other methods' average misses were: PBE0-D3(BJ) 3.3, r²SCAN-D4 2.9, CCSD(T) 2.5 (on 131). Between like-charged cases that differ only in the ion or the ligand, the 2741 changes were off by 67% of their measured mean size, and 92% of the 1754 of a power of ten or more had the right sign. Within one oxidation state, the 2708 changes were off by 67% of their measured mean size, and 92% of the 1736 of a power of ten or more had the right sign. The check of ωB97M-V, whose marks were 2 powers of ten, 50% and 85%, was missed. For the 270 with a ligand that we class, like this one, as binding by one donor, the mean error was +0.3, with a standard deviation of 1.9. For the 78 with this case's charges, the mean error was +2.4, with a standard deviation of 1.8. For the 24 with this ion, the mean error was +0.6, with a standard deviation of 2.6. Too few have this ligand to give an error for those.", "scatter": "Independent searches of one solute's outer waters scatter by about 6 kJ/mol, which here is a standard deviation of about 1.4 in the value.", "log₁₀ K of binding": {"ωB97M-V": 3.2, "PBE0-D3(BJ)": 3.1, "r²SCAN-D4": 3.8}, "agreement": "The 3 methods agree in sign, and span 0.7, or 22% of ωB97M-V's value. They share the structures and the model of the water, whose errors aren't in that spread."}, {"model": "with no outer waters", "equation": "[Pb(H₂O)₆]²⁺ + NH₂OH ⇌ [Pb(NH₂OH)(H₂O)₅]²⁺ + H₂O", "known_error": "Against 553 binding constants that were measured, or follow from measured constants, ωB97M-V's values with no outer waters were 9.3 powers of ten off on average (185% of their mean size), with a mean error of +9.3. The other methods' average misses were: PBE0-D3(BJ) 10.0, r²SCAN-D4 10.1, LC-ωPBE-D3(BJ) 10.4, CCSD(T) 9.1 (on 188). Between like-charged cases that differ only in the ion or the ligand, the 2741 changes were off by 121% of their measured mean size, and 93% of the 1754 of a power of ten or more had the right sign. Within one oxidation state, the 2708 changes were off by 120% of their measured mean size, and 93% of the 1736 of a power of ten or more had the right sign. The check of ωB97M-V, whose marks were 2 powers of ten, 50% and 85%, was missed. For the 270 with a ligand that we class, like this one, as binding by one donor, the mean error was +6.9, with a standard deviation of 5.1. For the 78 with this case's charges, the mean error was +4.3, with a standard deviation of 3.5. For the 24 with this ion, the mean error was +7.2, with a standard deviation of 5.2. Too few have this ligand to give an error for those.", "log₁₀ K of binding": {"ωB97M-V": 0.5, "PBE0-D3(BJ)": 1.4, "r²SCAN-D4": 1.6, "LC-ωPBE-D3(BJ)": 1.0, "CCSD(T)": 0.7}, "agreement": "The 5 methods agree in sign, and span 1.1. They share the structures and the model of the water, whose errors aren't in that spread.", "in_another_continuum": {"ωB97M-V in C-PCM": 3.1}}], "free_energy's_parts_kJ_per_mol": {"ωB97M-V energy in a vacuum": -106.9, "ωB97M-V SMD solvation": 78.1, "B3LYP-D4 nuclear motion, with spin and symmetry": 26.2, "total with no outer waters": -2.6, "ωB97M-V change to the model with outer waters": -15.9, "total with 12 outer waters": -18.5}, "species": [{"species": "[Pb(H₂O)₆]²⁺", "spin": "singlet", "coordination_number": 6, "shape": "distorted pentagonal pyramidal", "bonds_to_the_centre": [{"donor": "H₂O", "B3LYP-D4_lengths_Å": [2.496, 2.624, 2.641, 2.651, 2.682, 2.748], "ωB97M-V_bond_orders": [0.26, 0.2, 0.2, 0.19, 0.18, 0.15]}], "ωB97M-V_charges_e": {"Pb": 1.35, "H₂O, on average": 0.11}, "most_positive_proton": {"on": "O", "ωB97M-V_charge_e": 0.43, "B3LYP-D4_bond_length_Å": 0.972}, "ωB97M-V_levels_eV": {"highest filled": -10.929, "lowest empty": 0.47}, "ωB97M-V_dipole_D": 7.43, "ωB97M-V_SMD_solvation_energy_kJ_per_mol": -942.1, "CCSD_T1_diagnostic": 0.0107, "B3LYP-D4_zero_point_energy_kJ_per_mol": 370.8, "symmetry_number": 5, "searched": {"relaxations by the learned potential": 264, "constitutions ranked by DFT": 13, "forms that DFT began to relax": 8}, "other_forms": [{"form": "[Pb(H₂O)₅]²⁺", "spin": "singlet", "shape": "square pyramidal", "donors": {"H₂O": 5}, "free_energy_above_it_with_no_outer_waters_kJ_per_mol": {"ωB97M-V": -4.6, "PBE0-D3(BJ)": -6.3, "r²SCAN-D4": -2.1, "LC-ωPBE-D3(BJ)": -7.9}}, {"form": "[Pb(H₂O)₄]²⁺", "spin": "singlet", "shape": "seesaw", "donors": {"H₂O": 4}, "free_energy_above_it_with_no_outer_waters_kJ_per_mol": {"ωB97M-V": -4.3, "PBE0-D3(BJ)": -5.6, "r²SCAN-D4": 0.9, "LC-ωPBE-D3(BJ)": -10.1}}, {"form": "[Pb(H₂O)₃]²⁺", "spin": "singlet", "shape": "trigonal pyramidal", "donors": {"H₂O": 3}, "free_energy_above_it_with_no_outer_waters_kJ_per_mol": {"ωB97M-V": -1.7, "PBE0-D3(BJ)": -2.8, "r²SCAN-D4": 7.3, "LC-ωPBE-D3(BJ)": -9.8}}], "forms_compared_with_outer_waters": {"about": "Each is from its own search, and as DFT left it. Their free energies are by ωB97M-V and the learned potential's vibrations, and are unsure by about 10 kJ/mol. ", "forms": [{"form": "[Pb(H₂O)₆]²⁺", "spin": "singlet", "shape": "pentagonal pyramidal", "donors": {"H₂O": 6}, "free_energy_kJ_per_mol": 0}, {"form": "[Pb(H₂O)₅]²⁺", "spin": "singlet", "shape": "square pyramidal", "donors": {"H₂O": 5}, "free_energy_kJ_per_mol": 2}, {"form": "[Pb(H₂O)₇]²⁺", "spin": "singlet", "shape": "pentagonal bipyramidal", "donors": {"H₂O": 7}, "free_energy_kJ_per_mol": 9}]}, "its_clusters_with_outer_waters": [{"hydrogen_bonds_given_to_the_outer_waters": 11, "hydrogen_bonds_taken_from_them": 6, "ωB97M-V_charge_on_them_e": 0.38, "B3LYP-D4_bonds_to_the_centre_Å": {"H₂O": [2.484, 2.65, 2.679, 2.708, 2.711, 2.745]}, "ωB97M-V_chemical_potential_less_that_with_no_outer_waters_kJ_per_mol": 3.3}, {"its_form_in_this_cluster": {"form": "[Pb(H₂O)₅]²⁺", "spin": "singlet", "shape": "square pyramidal", "donors": {"H₂O": 5}}, "hydrogen_bonds_given_to_the_outer_waters": 10, "hydrogen_bonds_taken_from_them": 4, "ωB97M-V_charge_on_them_e": 0.47, "B3LYP-D4_bonds_to_the_centre_Å": {"H₂O": [2.477, 2.546, 2.612, 2.627, 2.678]}, "ωB97M-V_chemical_potential_less_that_with_no_outer_waters_kJ_per_mol": 5.2}]}, {"species": "NH₂OH", "spin": "singlet", "the_ligands'_movable_protons_are_on": {"O on N": 1}, "most_positive_proton": {"on": "O", "ωB97M-V_charge_e": 0.421, "B3LYP-D4_bond_length_Å": 0.969}, "ωB97M-V_most_negative_donor's_charge_e": -0.55, "ωB97M-V_levels_eV": {"highest filled": -10.035, "lowest empty": 1.509}, "ωB97M-V_dipole_D": 0.78, "ωB97M-V_SMD_solvation_energy_kJ_per_mol": -21.9, "CCSD_T1_diagnostic": 0.0104, "B3LYP-D4_zero_point_energy_kJ_per_mol": 104.1, "symmetry_number": 1, "searched": {"relaxations by the learned potential": 132, "constitutions ranked by DFT": 2, "forms that DFT began to relax": 3}, "its_clusters_with_outer_waters": [{"hydrogen_bonds_given_to_the_outer_waters": 2, "hydrogen_bonds_taken_from_them": 2, "ωB97M-V_charge_on_them_e": -0.06, "ωB97M-V_chemical_potential_less_that_with_no_outer_waters_kJ_per_mol": 6.5}, {"hydrogen_bonds_given_to_the_outer_waters": 2, "hydrogen_bonds_taken_from_them": 2, "ωB97M-V_charge_on_them_e": -0.05, "ωB97M-V_chemical_potential_less_that_with_no_outer_waters_kJ_per_mol": 9.8}, {"hydrogen_bonds_given_to_the_outer_waters": 1, "hydrogen_bonds_taken_from_them": 2, "ωB97M-V_charge_on_them_e": -0.06, "ωB97M-V_chemical_potential_less_that_with_no_outer_waters_kJ_per_mol": 15.2}]}, {"species": "[Pb(NH₂OH)(H₂O)₅]²⁺", "spin": "singlet", "coordination_number": 6, "shape": "distorted pentagonal pyramidal", "bonds_to_the_centre": [{"donor": "O on N of NH₂OH", "B3LYP-D4_lengths_Å": [2.342], "ωB97M-V_bond_orders": [0.42]}, {"donor": "H₂O", "B3LYP-D4_lengths_Å": [2.611, 2.616, 2.685, 2.818, 2.831], "ωB97M-V_bond_orders": [0.2, 0.2, 0.17, 0.13, 0.13]}], "ωB97M-V_charges_e": {"Pb": 1.29, "NH₂OH": 0.19, "H₂O, on average": 0.1}, "the_ligands'_movable_protons_are_on": {"amine N": 1}, "most_positive_proton": {"on": "O", "ωB97M-V_charge_e": 0.425, "B3LYP-D4_bond_length_Å": 0.971}, "ωB97M-V_levels_eV": {"highest filled": -10.36, "lowest empty": 0.523}, "ωB97M-V_dipole_D": 4.83, "ωB97M-V_SMD_solvation_energy_kJ_per_mol": -855.1, "CCSD_T1_diagnostic": 0.0117, "B3LYP-D4_zero_point_energy_kJ_per_mol": 423.3, "symmetry_number": 5, "searched": {"relaxations by the learned potential": 528, "constitutions ranked by DFT": 79, "forms that DFT began to relax": 12}, "other_forms": [{"form": "[Pb(NH₂OH)(H₂O)₅]²⁺", "spin": "singlet", "shape": "pentagonal pyramidal", "donors": {"amine N of NH₂OH": 1, "H₂O": 5}, "the_ligands'_movable_protons_are_on": {"O on N": 1}, "free_energy_above_it_with_no_outer_waters_kJ_per_mol": {"ωB97M-V": 4.5, "PBE0-D3(BJ)": 6.6, "r²SCAN-D4": 8.2, "LC-ωPBE-D3(BJ)": 6.6}}, {"form": "[Pb(NH₂OH)(H₂O)₃]²⁺", "spin": "singlet", "shape": "seesaw", "donors": {"O on N of NH₂OH": 1, "H₂O": 3}, "the_ligands'_movable_protons_are_on": {"amine N": 1}, "free_energy_above_it_with_no_outer_waters_kJ_per_mol": {"ωB97M-V": -10.9, "PBE0-D3(BJ)": -13.6, "r²SCAN-D4": -6.7, "LC-ωPBE-D3(BJ)": -18.0}}], "B3LYP-D4_harmonic_wavenumbers_cm⁻¹": "33 39 51 56 64 71 81 86 90 110 130 133 156 164 171 172 185 189 202 216 228 234 253 267 303 323 352 363 366 383 396 413 577 1046 1202 1217 1517 1544 1560 1570 1573 1576 1577 1619 3268 3374 3463 3624 3748 3750 3758 3760 3825 3827 3828 3839 3842", "B3LYP-D4_atoms_Å": "Pb 0.000 0.000 0.000; N -0.143 -3.062 0.881; O -1.000 -1.970 0.776; H 0.688 -2.812 1.453; H -0.632 -3.858 1.314; O 1.801 -1.259 1.764; O -1.452 -0.570 -2.101; O 1.230 -1.949 -1.379; O 0.032 0.601 2.767; O -2.427 0.740 0.614; H 0.208 -3.348 -0.049; H 2.755 -1.127 1.660; H 1.505 -0.620 2.442; H -2.138 0.103 -2.245; H -1.943 -1.389 -1.925; H 2.198 -1.925 -1.319; H 1.033 -1.864 -2.326; H 0.118 1.538 3.005; H -0.733 0.281 3.271; H -3.053 0.002 0.529; H -2.460 0.985 1.554", "forms_compared_with_outer_waters": {"about": "Each is from its own search, and as DFT left it. Their free energies are by ωB97M-V and the learned potential's vibrations, and are unsure by about 10 kJ/mol. ", "forms": [{"form": "[Pb(NH₂OH)(H₂O)₅]²⁺", "spin": "singlet", "shape": "pentagonal pyramidal", "donors": {"O on N of NH₂OH": 1, "H₂O": 5}, "the_ligands'_movable_protons_are_on": {"amine N": 1}, "free_energy_kJ_per_mol": 0}, {"form": "[Pb(NH₂OH)(H₂O)₄]²⁺", "spin": "singlet", "shape": "square pyramidal", "donors": {"O on N of NH₂OH": 1, "H₂O": 4}, "the_ligands'_movable_protons_are_on": {"amine N": 1}, "free_energy_kJ_per_mol": 2}]}, "its_clusters_with_outer_waters": [{"hydrogen_bonds_given_to_the_outer_waters": 12, "hydrogen_bonds_taken_from_them": 5, "ωB97M-V_charge_on_them_e": 0.34, "B3LYP-D4_bonds_to_the_centre_Å": {"O on N of NH₂OH": [2.404], "H₂O": [2.638, 2.655, 2.698, 2.712, 2.82]}, "ωB97M-V_chemical_potential_less_that_with_no_outer_waters_kJ_per_mol": -10.2}], "the_first_cluster's_B3LYP-D4_atoms_Å": "Pb 0.000 0.000 0.000; N 0.123 -3.150 0.754; O -0.846 -2.135 0.714; H 0.575 -3.159 1.697; H -0.343 -4.064 0.565; O 2.212 -1.030 1.004; O -1.455 0.216 -2.406; O 1.185 -1.907 -1.522; O -0.017 0.956 2.523; O -2.494 0.711 0.570; H 0.824 -2.973 0.009; H 2.921 -0.804 0.370; H 2.458 -0.700 1.891; H -1.332 1.180 -2.592; H -2.395 0.097 -2.154; H 2.070 -1.534 -1.717; H 0.695 -2.036 -2.363; H 0.058 1.928 2.342; H -0.919 0.816 2.894; H -3.141 0.221 0.010; H -2.717 0.556 1.517; O -2.593 0.307 3.260; H -3.173 0.613 3.972; H -2.494 -0.675 3.360; O -2.462 -2.950 -1.308; H -1.921 -2.814 -2.116; H -1.899 -2.584 -0.575; O -1.885 3.273 -0.056; H -2.643 3.867 0.054; H -2.214 2.366 0.179; O 0.160 3.556 1.761; H -0.591 3.561 1.118; H -0.067 4.227 2.423; O -1.572 -5.315 -0.080; H -2.002 -4.647 -0.661; H -1.176 -5.960 -0.686; O -1.978 -2.296 3.135; H -2.653 -2.991 3.160; H -1.666 -2.248 2.189; O 3.697 -0.684 -1.352; H 3.833 0.205 -1.718; H 4.525 -1.157 -1.531; O -0.751 -2.154 -3.431; H -0.782 -2.292 -4.389; H -1.013 -1.213 -3.270; O 2.003 -0.387 3.666; H 2.443 0.045 4.413; H 1.262 0.210 3.385; O -3.895 -0.639 -1.326; H -4.829 -0.677 -1.578; H -3.546 -1.566 -1.355; O -1.001 2.891 -2.633; H -1.344 3.132 -1.738; H -1.549 3.389 -3.259; O 0.790 -2.905 3.530; H 1.238 -2.040 3.664; H -0.163 -2.713 3.641"}], "run_times": ["a search by a learned potential (OrbMol-v2, with a cheap continuum), with single points by B3LYP-D4 in C-PCM water in PySCF, 4 runs (3 to 25 atoms): 18 to 467 s each on 8 vCPUs (AMD EPYC).", "relaxation of the likeliest forms by B3LYP-D4 in C-PCM water, in PySCF, 6 runs (13 to 24 atoms): 39 to 563 s each on 8 vCPUs (AMD EPYC).", "a search by a learned potential (OrbMol-v2, with a cheap continuum), with single points and forces by B3LYP-D4 in C-PCM water in PySCF, 3 runs (21 to 24 atoms): 365 to 777 s each on 8 vCPUs (AMD EPYC, Intel Xeon).", "relaxation of the likeliest forms by B3LYP-D4 in C-PCM water, in PySCF, 2 runs (3 to 5 atoms): 17 to 33 s each on 4 vCPUs (AMD EPYC).", "vibrations by B3LYP-D4 in C-PCM water, in PySCF, 5 runs (3 to 13 atoms): 5 to 364 s each on 4 vCPUs (AMD EPYC, Intel Xeon).", "def2-TZVPD single points in PySCF, in four functionals in SMD water, and in ωB97M-V also in C-PCM and a vacuum, 17 runs (3 to 22 atoms): 11 to 514 s each on 4 vCPUs (AMD EPYC, Intel Xeon).", "vibrations by B3LYP-D4 in C-PCM water, in PySCF, 5 runs (15 to 21 atoms): 135 to 617 s each on 16 vCPUs (AMD EPYC, Intel Xeon).", "a search for forms with more bound waters by a learned potential (OrbMol-v2, with a cheap continuum), with single points by B3LYP-D4 in C-PCM water in PySCF, 2 runs (22 to 24 atoms): 85 to 95 s each on 8 vCPUs (AMD EPYC).", "a search of outer waters by a learned potential (OrbMol-v2, with a cheap continuum), 12 runs (41 to 60 atoms): 512 to 1,205 s each on 32 vCPUs (AMD EPYC, Intel Xeon).", "relaxation with outer waters by B3LYP-D4 in C-PCM water, in PySCF, 12 runs (41 to 60 atoms): 406 to 1,594 s each on 16 vCPUs (AMD EPYC, Intel Xeon).", "def2-TZVPD single points in PySCF, in three functionals in SMD water, 5 runs (51 to 55 atoms): 645 to 994 s each on 16 vCPUs (AMD EPYC, Intel Xeon).", "def2-TZVPD single points in PySCF, in three functionals in SMD water, 4 runs (57 to 60 atoms): 743 to 1,204 s each on 32 vCPUs (AMD EPYC).", "vibrations with outer waters by B3LYP-D4 in C-PCM water, in PySCF, 9 runs (41 to 57 atoms): 809 to 2,739 s each on 32 vCPUs (AMD EPYC, Intel Xeon).", "def2-TZVPD single points in PySCF, in three functionals in SMD water, 3 runs (41 atoms): 702 to 901 s each on 8 vCPUs (AMD EPYC, Intel Xeon)."]}